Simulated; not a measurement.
{"material": "amorphous SiO₂/largely crystalline HfO₂ with an oxide layer of 50% Sn and 50% Te", "family": "dipole layers between amorphous silica and largely crystalline hafnia", "design": {"dopant": "Sn", "codopant": "Te", "share": 50}, "added_cations_1e14_per_cm2": {"Sn": 3.63, "Te": 3.63}, "method": "Learned potentials made this structure. NEP89 quenched the two films, and PET-MAD relaxed them, and then, with every mass set to 25 u, melted the middle of the stack at 5000 K, held it at 3200 K for 4.5 ps, cooled it to 1400 K in 9 ps and then to 100 K, and relaxed it. r²SCAN at 500 eV (PAW, Γ point, dipole correction) then relaxed it for up to 12 steps, towards 0.12 eV/Å. Atoms tagged 0 stayed where the potentials put them, and those tagged 2 moved as one body. The undoped stacks' and crystalline oxides' values were calculated beforehand in the DFT code, with the same PAW files. A threshold shift is the vacuum step of a blank, which is the same stack with a layer of HfO₂, less this stack's.", "check_against_measurements": "This method missed its check: for six elements, differences between mean shifts were 0.32 V off, where 0.25 was allowed and predicting no change gives 0.44. That supports a large change's direction, and not its size. The other quantities are unchecked. No measured shift was compared for Sn. No measured shift was compared for Te.", "limits": "There is no silicon channel, gate metal or fixed charge, and the layer was put at the interface by hand. The potentials have no explicit long-range electrostatics. PET-MAD's energies favour large dipoles more than r²SCAN's do, so it probably exaggerates differences between layers. The slab's free faces can set its gap. The melt's height is fixed by an assumed volume for each oxide, which the added thickness mostly repeats.", "note": "This is one small glass. Its step scatters from glass to glass by 0.6 to 1.2 V, depending on the layer, so only the mean of many is a prediction. A state's shares are as the DFT code divides it among the atoms, and another division would give other shares.", "zero_of_the_shifts": "The blank only adds HfO₂ to HfO₂, which should shift nothing, yet its vacuum step lies 0.26 ± 0.05 V from that of the stack with no layer, for an unknown cause. So the zero of these shifts is unsure by about that much, and those from the blank were mostly more negative than the measured ones.", "threshold_shift_of_all_cells_V": {"mean": -0.39, "standard_error": 0.078, "cells": 126, "mean_from_the_stack_with_no_layer": -0.134}, "r2SCAN": {"vacuum_step_hafnia_less_silica_eV": -0.39, "slab_gap_eV": 2.163, "highest_filled_state_shares": {"Si": 0.0, "O": 0.95, "Hf": 0.04, "Te": 0.0, "Sn": 0.0}, "lowest_empty_state_shares": {"Si": 0.03, "O": 0.57, "Hf": 0.01, "Te": 0.05, "Sn": 0.34}, "threshold_shift_V": -1.09, "largest_force_left_eV_per_angstrom": 0.071, "dopants": {"Sn": {"effective_coordination_number": 4.48, "oxygen_bond_angstrom": 1.99, "share_of_its_oxygens_on_Si": 0.5, "share_of_its_oxygens_on_Hf": 0.29}, "Te": {"effective_coordination_number": 3.34, "oxygen_bond_angstrom": 1.949, "share_of_its_oxygens_on_Si": 0.07, "share_of_its_oxygens_on_Hf": 0.87}}, "Si_O_Si_bridges": 41, "oxygens_on_one_Si": 14, "O_O_bonds": 0}, "structure_from_the_learned_potentials": {"cell_angstrom": [10.5, 10.5, 30.0], "elements": "Si O Si O O O O O O Si O O Si O O O Si O O O Si O O O Si O O O O O Si O Si Si Si Si Si Si O O O O O Si Si O O O Si O O Si O Si Si O O Si O Si O O O O Si O O O O O Si O O Hf O O O O O O O O Hf Hf O Hf O O Hf O O O O O O O O O Hf Hf Hf Hf Hf Hf Hf O Hf O O O O O Hf Hf Hf Hf O O O Hf O O O Hf O O O Hf O O O O O Hf Hf O O O O Hf O Hf O O Te O Te O O O O O Sn O O Te O O O O O O O Te Sn Sn O Sn", "tags": "001010011000010001111111000001010000111000110110110101100110010001101110211221221112112121212112221212111221111211212211222211222212122112121221111111111111111111111111", "positions_angstrom": [[4.132, 8.754, 6.081], [2.688, 8.373, 5.379], [10.108, 7.737, 13.85], [7.721, 10.191, 6.442], [9.314, 7.991, 12.421], [3.812, 10.216, 6.688], [1.936, 1.716, 6.199], [4.117, 2.898, 10.403], [0.125, 8.5, 20.583], [5.612, 3.394, 6.792], [0.353, 2.418, 8.289], [10.269, 0.332, 6.795], [8.254, 7.881, 8.616], [9.244, 2.543, 10.57], [8.756, 3.938, 8.051], [3.432, 5.638, 8.499], [9.342, 2.672, 8.882], [2.049, 1.207, 10.81], [6.138, 9.174, 17.095], [6.822, 3.406, 10.641], [4.198, 6.321, 11.246], [5.194, 5.326, 10.445], [3.531, 2.05, 18.32], [1.237, 6.355, 9.94], [0.407, 1.832, 6.75], [3.043, 1.366, 8.468], [9.001, 9.326, 8.599], [4.945, 4.82, 6.369], [0.233, 7.231, 5.7], [0.792, 6.679, 13.447], [9.237, 6.753, 6.139], [3.571, 7.464, 10.251], [8.638, 3.799, 6.424], [2.546, 6.866, 9.124], [3.883, 5.871, 6.944], [1.753, 7.31, 6.226], [5.683, 0.15, 11.839], [7.771, 2.423, 11.48], [4.573, 0.339, 10.617], [9.83, 2.774, 5.923], [2.514, 5.866, 6.049], [5.71, 3.415, 8.397], [5.011, 0.669, 13.241], [5.744, 7.592, 17.408], [7.04, 8.724, 6.223], [7.045, 0.955, 11.443], [10.147, 6.687, 18.842], [8.46, 1.379, 8.404], [5.43, 3.791, 9.954], [0.239, 9.054, 14.487], [4.424, 7.41, 6.969], [8.552, 6.848, 11.531], [5.634, 8.903, 5.418], [6.164, 7.688, 12.879], [7.582, 9.933, 17.347], [9.16, 6.843, 7.762], [8.917, 5.226, 5.711], [3.471, 1.424, 10.046], [8.072, 7.406, 10.103], [3.354, 1.25, 6.9], [6.888, 8.104, 7.744], [9.458, 5.523, 11.418], [7.098, 3.296, 6.127], [4.581, 2.198, 6.388], [8.854, 0.055, 7.554], [6.554, 7.762, 14.442], [9.082, 7.074, 14.945], [1.863, 7.658, 7.846], [7.154, 6.566, 12.268], [4.707, 7.043, 12.592], [7.534, 6.725, 15.295], [8.114, 7.74, 5.476], [9.172, 1.588, 24.567], [7.347, 10.269, 20.184], [4.51, 6.984, 16.522], [6.363, 1.585, 24.617], [9.173, 5.09, 24.564], [9.786, 2.302, 15.626], [1.433, 3.336, 22.805], [3.928, 8.586, 24.568], [3.366, 4.907, 18.579], [5.352, 2.394, 19.753], [3.57, 5.247, 16.559], [10.467, 10.335, 24.194], [0.004, 4.929, 20.668], [3.626, 3.375, 20.131], [3.923, 1.593, 24.563], [5.098, 3.597, 13.245], [7.8, 1.587, 23.094], [5.46, 10.076, 19.951], [3.964, 6.836, 22.608], [8.303, 9.274, 18.641], [9.178, 8.588, 24.568], [6.952, 3.588, 18.214], [1.459, 5.66, 16.879], [3.92, 5.09, 24.568], [6.362, 5.086, 24.618], [3.958, 3.343, 22.608], [5.473, 2.313, 17.508], [5.217, 6.837, 24.194], [6.646, 3.436, 14.476], [2.551, 5.088, 23.092], [6.909, 3.578, 20.221], [9.076, 6.884, 20.553], [4.008, 6.586, 20.327], [6.683, 3.337, 22.804], [10.47, 6.837, 24.189], [1.84, 3.14, 16.53], [7.834, 8.449, 21.003], [7.617, 1.617, 20.992], [7.317, 5.189, 14.875], [9.209, 3.336, 22.61], [1.671, 1.466, 17.73], [1.227, 5.319, 18.938], [7.8, 5.087, 23.094], [3.611, 10.331, 20.445], [9.212, 10.335, 22.61], [1.113, 5.087, 24.615], [8.928, 3.178, 19.507], [8.704, 2.512, 17.45], [1.112, 1.586, 24.621], [6.369, 8.588, 24.619], [6.686, 10.336, 22.802], [5.212, 3.337, 24.192], [7.852, 5.292, 20.957], [2.689, 4.945, 14.757], [6.688, 6.838, 22.807], [5.22, 10.335, 24.192], [1.436, 10.337, 22.806], [3.962, 10.334, 22.611], [3.184, 8.491, 21.002], [9.212, 6.838, 22.608], [2.12, 10.165, 18.988], [2.555, 8.588, 23.094], [2.549, 1.587, 23.094], [2.826, 1.632, 21.008], [2.607, 5.136, 20.916], [1.439, 6.839, 22.8], [5.322, 7.311, 18.953], [10.463, 3.336, 24.194], [2.209, 7.165, 19.089], [7.804, 8.587, 23.095], [1.119, 8.585, 24.617], [1.594, 0.453, 15.94], [0.808, 8.527, 18.852], [1.375, 3.218, 19.293], [10.4, 3.012, 20.674], [7.169, 0.882, 18.109], [4.952, 3.843, 16.259], [1.216, 3.769, 12.44], [2.555, 1.877, 13.604], [6.149, 9.109, 12.09], [0.888, 1.84, 12.218], [7.078, 2.285, 16.023], [8.539, 10.16, 16.07], [3.491, 0.359, 14.532], [2.985, 5.365, 11.828], [10.108, 0.804, 13.137], [4.416, 1.12, 15.899], [7.136, 6.879, 16.86], [5.18, 4.833, 20.522], [10.224, 1.305, 18.098], [9.879, 4.236, 17.371], [0.493, 4.264, 15.818], [3.21, 3.87, 13.261], [0.897, 5.696, 11.748], [7.919, 2.883, 13.002], [10.188, 0.358, 15.14]]}, "structure_after_r2SCAN": {"cell_angstrom": [10.5, 10.5, 30.0], "elements": "Si O Si O O O O O O Si O O Si O O O Si O O O Si O O O Si O O O O O Si O Si Si Si Si Si Si O O O O O Si Si O O O Si O O Si O Si Si O O Si O Si O O O O Si O O O O O Si O O Hf O O O O O O O O Hf Hf O Hf O O Hf O O O O O O O O O Hf Hf Hf Hf Hf Hf Hf O Hf O O O O O Hf Hf Hf Hf O O O Hf O O O Hf O O O Hf O O O O O Hf Hf O O O O Hf O Hf O O Te O Te O O O O O Sn O O Te O O O O O O O Te Sn Sn O Sn", "tags": "001010011000010001111111000001010000111000110110110101100110010001101110211221221112112121212112221212111221111211212211222211222212122112121221111111111111111111111111", "positions_angstrom": [[4.132, 8.754, 6.081], [2.688, 8.373, 5.379], [10.221, 7.9, 13.748], [7.721, 10.191, 6.442], [9.379, 8.066, 12.333], [3.812, 10.216, 6.688], [1.936, 1.716, 6.199], [4.137, 2.937, 10.408], [0.263, 8.772, 20.239], [5.612, 3.394, 6.792], [0.353, 2.418, 8.289], [10.269, 0.332, 6.795], [8.254, 7.881, 8.616], [9.296, 2.567, 10.549], [8.756, 3.938, 8.051], [3.432, 5.638, 8.499], [9.342, 2.672, 8.882], [2.124, 1.17, 10.785], [6.221, 9.382, 16.827], [6.882, 3.426, 10.579], [4.263, 6.374, 11.183], [5.261, 5.372, 10.39], [3.645, 2.289, 18.086], [1.234, 6.396, 9.932], [0.407, 1.832, 6.75], [3.043, 1.366, 8.468], [9.001, 9.326, 8.599], [4.945, 4.82, 6.369], [0.233, 7.231, 5.7], [0.918, 6.853, 13.359], [9.237, 6.753, 6.139], [3.604, 7.505, 10.193], [8.638, 3.799, 6.424], [2.546, 6.866, 9.124], [3.883, 5.871, 6.944], [1.753, 7.31, 6.226], [5.748, 0.193, 11.772], [7.826, 2.48, 11.466], [4.683, 0.387, 10.511], [9.83, 2.774, 5.923], [2.514, 5.866, 6.049], [5.71, 3.415, 8.397], [5.01, 0.687, 13.134], [5.845, 7.808, 17.178], [7.04, 8.724, 6.223], [7.118, 1.011, 11.448], [10.294, 6.948, 18.528], [8.46, 1.379, 8.404], [5.468, 3.819, 9.951], [0.36, 9.238, 14.326], [4.424, 7.41, 6.969], [8.62, 6.87, 11.519], [5.634, 8.903, 5.418], [6.24, 7.756, 12.799], [7.664, 10.132, 17.095], [9.16, 6.843, 7.762], [8.917, 5.226, 5.711], [3.53, 1.443, 10.023], [8.099, 7.376, 10.086], [3.354, 1.25, 6.9], [6.888, 8.104, 7.744], [9.528, 5.547, 11.46], [7.098, 3.296, 6.127], [4.581, 2.198, 6.388], [8.854, 0.055, 7.554], [6.683, 7.895, 14.339], [9.228, 7.246, 14.872], [1.863, 7.658, 7.846], [7.218, 6.595, 12.243], [4.783, 7.097, 12.523], [7.68, 6.881, 15.199], [8.114, 7.74, 5.476], [9.301, 1.877, 24.252], [7.493, 10.543, 19.914], [4.657, 7.15, 16.267], [6.492, 1.875, 24.302], [9.302, 5.379, 24.25], [9.902, 2.494, 15.388], [1.562, 3.626, 22.49], [4.057, 8.876, 24.253], [3.466, 5.11, 18.264], [5.476, 2.654, 19.499], [3.696, 5.423, 16.276], [10.596, 10.624, 23.879], [0.132, 5.198, 20.38], [3.752, 3.646, 19.858], [4.052, 1.882, 24.248], [5.203, 3.666, 13.028], [7.929, 1.877, 22.779], [5.602, 10.36, 19.686], [4.093, 7.125, 22.293], [8.427, 9.485, 18.362], [9.308, 8.878, 24.252], [7.053, 3.809, 17.927], [1.589, 5.862, 16.564], [4.049, 5.38, 24.254], [6.491, 5.375, 24.303], [4.087, 3.633, 22.293], [5.589, 2.484, 17.296], [5.346, 7.126, 23.879], [6.692, 3.642, 14.356], [2.681, 5.377, 22.777], [7.021, 3.869, 19.936], [9.201, 7.169, 20.238], [4.112, 6.882, 20.07], [6.812, 3.626, 22.489], [10.599, 7.126, 23.874], [1.95, 3.332, 16.245], [7.959, 8.715, 20.702], [7.758, 1.906, 20.683], [7.48, 5.344, 14.792], [9.338, 3.625, 22.295], [1.777, 1.713, 17.528], [1.347, 5.58, 18.649], [7.929, 5.377, 22.778], [3.746, 10.616, 20.146], [9.341, 10.625, 22.295], [1.242, 5.377, 24.3], [9.05, 3.476, 19.219], [8.82, 2.753, 17.199], [1.242, 1.875, 24.306], [6.498, 8.878, 24.304], [6.815, 10.625, 22.487], [5.341, 3.627, 23.877], [7.975, 5.589, 20.636], [2.836, 5.065, 14.472], [6.817, 7.128, 22.492], [5.349, 10.625, 23.877], [1.565, 10.627, 22.49], [4.092, 10.623, 22.296], [3.291, 8.783, 20.684], [9.342, 7.128, 22.292], [2.251, 10.41, 18.674], [2.684, 8.878, 22.779], [2.678, 1.877, 22.78], [2.923, 1.902, 20.699], [2.717, 5.423, 20.593], [1.568, 7.128, 22.485], [5.414, 7.591, 18.718], [10.592, 3.625, 23.879], [2.339, 7.431, 18.75], [7.934, 8.877, 22.78], [1.249, 8.875, 24.302], [1.673, 0.638, 15.753], [0.939, 8.779, 18.515], [1.472, 3.472, 19.011], [10.502, 3.295, 20.392], [7.274, 1.081, 17.874], [5.079, 4.002, 15.977], [1.301, 3.794, 12.27], [2.59, 1.916, 13.46], [6.22, 9.149, 11.97], [0.899, 1.885, 12.079], [7.184, 2.427, 15.807], [8.575, 10.346, 15.788], [3.513, 0.427, 14.449], [3.05, 5.414, 11.716], [10.071, 0.909, 12.967], [4.458, 1.293, 15.726], [7.262, 7.07, 16.754], [5.294, 5.114, 20.219], [10.317, 1.526, 17.855], [10.006, 4.467, 17.075], [0.622, 4.468, 15.54], [3.31, 3.85, 13.07], [0.969, 5.747, 11.747], [8.002, 3.027, 12.942], [10.255, 0.538, 14.97]]}, "run_times": ["melt and quench of 2 cells with the learned potential PET-MAD, 64 runs (168 atoms): 2,907 to 5,144 s each on 4 vCPUs (AMD EPYC).", "r²SCAN relaxation, 128 runs (168 atoms): 144 to 926 s each on 16 vCPUs (AMD EPYC, Intel Xeon).", "HSE06 single point, 4 runs (168 atoms): 432 to 620 s each on 16 vCPUs (AMD EPYC)."]}